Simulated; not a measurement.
{"formula": "Ag3MoO3F3", "space_group": "R3", "property": "refractive index and optical absorption", "method": {"name": "r²SCAN by independent particles, moved to HSE06's gap, without excitons, local fields, phonons or spin–orbit coupling", "program": "dft", "known_error": "In our tests on 54 crystals with direct gaps over 1.2 eV, it missed the refractive index measured below the gap by 3% on average, while Abbe numbers were about a quarter too high, and absorption near the edge was often only half the measured."}, "notes": ["The onsets share the error of HSE06's gap. In our tests on 25 oxides of early transition metals to which it gave 2 to 4 eV, HSE06 missed the measured gap, mostly an edge of absorption, by 0.4 eV on average, and was usually too wide.", "Coordinates of k are in the reciprocal axes of the conventional cell.", "The remaining notes are on the crystal's structure and ground state.", "r²SCAN puts Cu's and Ag's filled d levels too high, so such a compound's gap is typically 0.8 to 1.5 eV too narrow, and can close."], "caution": "Some of these results are doubtful; see the notes after them.", "values": {"refractive_index_at_long_wavelengths": 2.07, "electronic_permittivity": 4.3, "refractive_index_at_589_nm": 2.16, "refractive_index_at_589_nm_by_polarisation": {"across c": 2.25, "along c": 1.96}, "birefringence_at_long_wavelengths": 0.24, "birefringence_at_589_nm": 0.29, "abbe_number": 16, "onset_of_direct_absorption_at_1_per_μm_eV": 3.71, "onset_above_band_gap_eV": 0.39, "onset_of_direct_absorption_at_10_per_μm_eV": 3.93, "direct_absorption_at_589_nm_per_μm": 0, "efficiency_of_an_ideal_solar_cell_0.5_μm_thick_by_direct_absorption_percent": 0.5}, "structure": {"cell": {"a": 5.918, "c": 13.725}, "sites": [["Ag", "3a", 0, 0, 0], ["Ag", "3a", 0, 0, 0.2258], ["Ag", "3a", 0, 0, 0.4858], ["Mo", "3a", 0, 0, 0.7522], ["O", "9b", 0.0285, 0.2842, 0.8062], ["F", "9b", 0.0928, 0.6929, 0.313]], "relaxed_in": "r²SCAN", "starting_structure": "a calculated one from the Open Quantum Materials Database"}, "ground_state": {"method": "r²SCAN", "program": "dft", "energy_above_hull_meV_per_atom": 0, "magnetic_order": "none"}, "notes_on_the_results": {"notes": ["Every transition is moved up by 1.25 eV, which makes the least direct gap 3.64 eV, as in HSE06. The band gap in HSE06 is 3.32 eV, and without phonons nothing is absorbed between the two.", "The transition across r²SCAN's least direct gap, at a point near k = (0, 0, 1.31), is weak: its Kane energy 2|p|²/m is 0.14 eV, as a mean over polarisations (0.20 across c and 0.00 along c). That is summed over the 2 transitions within about 0.03 eV of the lowest. No transition at that point up to 3.0 eV higher has a mean Kane energy of 1 eV.", "Some polarisation reaches 1 per μm at 3.68 eV, and at 3.89 eV all of them do, a spread of 0.21 eV. By axis, it is first reached at 3.68 eV across c and 3.89 eV along c.", "Up to 11 eV, the mean ε₂, smoothed, has peaks of 7.2 at 4.6 eV and 4.2 at 7.8 eV.", "Spin–orbit coupling, which is left out, narrows the band gap by 0.08 eV, and may move the onsets by as much."]}, "run_times": {"this_property": ["HSE06 single point with band energies (10 atoms, 4×4×4 k-mesh, bands at 3 k-points): 28 s on 16 vCPUs (Intel Xeon).", "r²SCAN single point with independent-particle optics, 2 runs (10 atoms, 5×5×5 k-mesh): 13 s (1 k-point for the optics, 20 empty bands) and 2.6 min (36 empty bands) on 4 vCPUs (AMD EPYC).", "Together these used 19 vCPU-minutes."]}}